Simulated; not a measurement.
{"series": "Selective deposition: a molecule's loss from a layer of each inhibitor on amorphous MoO₃ with 4.1 OH per nm² (a model of molybdenum's native oxide), by H₂ [hydrogen]", "what_changes": "the inhibitor", "about": "These values are gathered from the members' own records, and the series may have further members that aren't given here. A pair of members is compared in the methods that have both. The methods disagree on it if two put it in opposite orders, each by more than any stated margin, and it's otherwise too close to tell if one is within that margin. Signs are counted likewise. A percentage is null where the mean size is within the margin. Agreement between methods doesn't show that they're right.", "quantities": [{"quantity": "the energy of the fastest reaction's top, from the reactants, in eV", "methods_and_checks": ["Each member is the first loss from one small, full layer, of a molecule from its better-held half (or of the nearest pairs, for a disulfide). A molecule's going back as it came is left out of the losses by heat. Which sorts were searched depends on what lies near those molecules, such as a proton of the face's, so a difference between members may be their packings' doing. A lower path, or another reaction altogether, may exist. Plane-wave PAW DFT on slabs in the DFT code. Learned potentials proposed the structures, r²SCAN+rVV10 converged them, and any other method is a single point on those. Energies have no zero-point terms. The fastest of the searched reactions is taken for each member, by transition-state theory at 250 °C and 10 Pa, so its sort can change along the series. No rate can exceed the gas's collisions with a site. A star marks what is bound to the surface, and an amorphous face is one small patch, whose sites may not be typical. A product can fall back until its by-product leaves, or until a further step uses it up, which is assumed to take a second. An H atom that splits off an arriving molecule on a metal is assumed not to return. This method's transition states missed our check against measurements: r²SCAN+rVV10 put 18 of 19, mostly of small molecules on silicon and metals, lower against the gas than experiments do, and was off by 0.38 eV on average (76% of their mean size, or 3.7 decades in a rate at 250 °C), and rev-vdW-DF2 by 0.30 eV (59%). A second check judged r²SCAN+rVV10's mean errors by pass marks that we fixed beforehand. Its measurements are mostly of small molecules, and its desorptions mostly of weakly bound ones, near 200 K. The 55 free-energy barriers to desorption from metals were 22% off, mostly too high, which passes, but is no better than guessing one value for all (rev-vdW-DF2 was 30% off, mostly too low, and misses). Without Au and Ag r²SCAN+rVV10's error is 32%, which would miss. The 31 on bare oxides and graphite were 18% off, which passes (rev-vdW-DF2 was 29% off, and misses). The 20 prefactors of desorption were 1.5 decades off, mostly too high, which only just passes, but is no better than guessing one value for all. The 16 free-energy barriers to a first reaction on metals were 26% off, mostly too low, which misses (rev-vdW-DF2 was 26% off, mostly too low, and misses). The 14 free-energy barriers to a layer's decomposition on metals were 51% off, mostly too high, which misses, and is no better than guessing one value for all (rev-vdW-DF2 was 50% off, and misses). The worst was four times too high, in a perfect layer that left its fragments no free site, and 3 more layers gave no value. The 10 chances that a precursor reacts at a collision were 4.2 decades off, too high in 8, which misses, and is no better than guessing one value for all (rev-vdW-DF2 was 4.0 decades off, too high in 8, and misses). About half of those references are our estimates from the dose that saturates a face, whereas the calculation is for its best site. The 12 chances that H₂ or CH₄ reacts at a collision with a metal were 1.6 decades off, too high in 12, which passes (rev-vdW-DF2 was 1.0 decades off, too high in 10, and passes). The 43 full layers' densities were 27% off, which misses. On metals the outcome was right for 42 of 43 molecules that react on heating, and 18 of 27 that leave whole, which misses. Another 5 of its slowest cases hadn't ended. No rate was checked for a precursor of Mo, Ru or Hf, on a native oxide, or for any precursor on a layer. These are calculated steps on ideal slabs, and no forecast of whether or where a film grows, even where the methods agree. A rule that we built on such steps called 22 of 50 published cases of selective deposition rightly (44%), where always saying “no selectivity” gets 25."], "members": [{"member": "AcOH [acetic acid]", "note": "C₂H₃O₂* + H₂ → AcOH + H*. Its top is no saddle, but a structure on the way that stands in for one, so it's rough. An estimate of a top's vibrations is raised by 0.15 eV at 500 K, which is the median excess of the calculated ones in like losses. D3's coefficients for Mo switch near these structures, by a step of about 0.17 eV for each such atom, so HSE06-D3(BJ)'s values are less sure. The layer is crowded, in that its weakest molecule gains 0.6 eV less than a lone one in r²SCAN+rVV10. Any one molecule's loss can relieve that, so a fast loss may only thin the layer.", "r²SCAN+rVV10": 1.2, "rev-vdW-DF2": 1.34, "optB88-vdW": 1.28, "HSE06-D3(BJ)": 0.89, "ωB97M-V": 1.26}, {"member": "BuPO₃H₂ [butylphosphonic acid]", "note": "C₄H₁₀O₃P* + H₂ → BuPO₃H₂ + H*. Its top is no saddle, but a structure on the way that stands in for one, so it's rough. An estimate of a top's vibrations is raised by 0.15 eV at 500 K, which is the median excess of the calculated ones in like losses. In r²SCAN+rVV10 its products lie 0.79 eV above that top, which can matter more to its rate. D3's coefficients for Mo switch near these structures, by a step of about 0.18 eV for each such atom, so HSE06-D3(BJ)'s values are less sure. The layer is crowded, in that its weakest molecule gains 0.4 eV less than a lone one in r²SCAN+rVV10. Any one molecule's loss can relieve that, so a fast loss may only thin the layer.", "r²SCAN+rVV10": 1.26, "rev-vdW-DF2": 1.22, "optB88-vdW": 1.31, "HSE06-D3(BJ)": 1.16, "ωB97M-V": 1.65}, {"member": "BuSH [butanethiol]", "note": "C₄H₉S* + H₂ → BuSH + H*. Its top is the highest structure on the lowest way through all that DFT's search calculated, and may be no true saddle. Its top has no imaginary vibration among the atoms that were moved, so it's very flat, or needs more of the face to move. Where a top has no imaginary vibration, its softest one is taken as the reaction's. D3's coefficients for Mo switch near these structures, by a step of about 0.18 eV for each such atom, so HSE06-D3(BJ)'s values are less sure. The layer is crowded, in that its weakest molecule gains up to 0.3 eV less than a lone one in r²SCAN+rVV10. Any one molecule's loss can relieve that, so a fast loss may only thin the layer.", "r²SCAN+rVV10": 1.27, "rev-vdW-DF2": 1.34, "optB88-vdW": 1.31, "HSE06-D3(BJ)": 1.34}, {"member": "EtOH [ethanol]", "note": "C₂H₅O* + H₂ → EtOH + H*. In r²SCAN+rVV10 its products lie 0.37 eV above that top, which can matter more to its rate. D3's coefficients for Mo switch near these structures, by a step of about 0.17 eV for each such atom, so HSE06-D3(BJ)'s values are less sure. The layer is crowded, in that its weakest molecule gains 0.3 eV less than a lone one in r²SCAN+rVV10. Any one molecule's loss can relieve that, so a fast loss may only thin the layer.", "r²SCAN+rVV10": 1.4, "rev-vdW-DF2": 1.42, "optB88-vdW": 1.45, "HSE06-D3(BJ)": 1.52, "ωB97M-V": 1.58}, {"member": "SiMe₂(NMe₂)₂ [bis(dimethylamino)dimethylsilane]", "note": "C₄H₁₂NSi* + H₂ → C₄H₁₃NSi + H*. Its top is no saddle, but a structure on the way that stands in for one, so it's rough. An estimate of a top's vibrations is raised by 0.15 eV at 500 K, which is the median excess of the calculated ones in like losses. In r²SCAN+rVV10 its products lie 0.28 eV above that top, which can matter more to its rate. D3's coefficients for Mo switch near these structures, by a step of about 0.17 eV for each such atom, so HSE06-D3(BJ)'s values are less sure. The layer is crowded, in that its weakest molecule gains 0.3 eV less than a lone one in r²SCAN+rVV10. Any one molecule's loss can relieve that, so a fast loss may only thin the layer.", "r²SCAN+rVV10": 1.55, "rev-vdW-DF2": 1.55, "optB88-vdW": 1.57, "HSE06-D3(BJ)": 1.67}, {"member": "SiMe₃(NMe₂) [(dimethylamino)trimethylsilane]", "note": "C₃H₉OSi* + H₂ → C₃H₁₀OSi + H*. A stretch of its way has no located saddle, and a higher one may lie there. D3's coefficients for Mo switch near these structures, by a step of about 0.17 eV for each such atom, so HSE06-D3(BJ)'s values are less sure. The layer is crowded, in that its weakest molecule gains 0.5 eV less than a lone one in r²SCAN+rVV10. Any one molecule's loss can relieve that, so a fast loss may only thin the layer.", "r²SCAN+rVV10": 1.31, "rev-vdW-DF2": 1.26, "optB88-vdW": 1.28, "HSE06-D3(BJ)": 1.04, "ωB97M-V": 1.42}, {"member": "aniline", "note": "C₆H₆N* + H₂ → aniline + H*. Another proposed path, which might be lower, came to nothing in DFT. D3's coefficients for Mo switch near these structures, by a step of about 0.18 eV for each such atom, so HSE06-D3(BJ)'s values are less sure.", "r²SCAN+rVV10": 1.78, "rev-vdW-DF2": 1.78, "optB88-vdW": 1.8, "HSE06-D3(BJ)": 1.94}, {"member": "hexyne [3-hexyne]", "note": "C₆H₁₁* + H₂ → C₆H₁₂ + H*. D3's coefficients for Mo switch near these structures, by a step of about 0.17 eV for each such atom, so HSE06-D3(BJ)'s values are less sure. The layer is crowded, in that its weakest molecule gains 0.3 eV less than a lone one in r²SCAN+rVV10. Any one molecule's loss can relieve that, so a fast loss may only thin the layer. The C₆H₁₂O that leaves is the enol. The ketone wasn't searched, and may leave sooner.", "r²SCAN+rVV10": 1.64, "rev-vdW-DF2": 1.65, "optB88-vdW": 1.57, "HSE06-D3(BJ)": 1.63}], "agreement": {"margin": 0.03, "all methods": {"on_each_member's_sign": {"agree": 8, "disagree": 0}, "on_each_pair's_order": {"agree": 20, "disagree": 6, "too_close_to_tell": 2}}, "rev-vdW-DF2 against r²SCAN+rVV10": {"on_each_member's_sign": {"agree": 8, "disagree": 0}, "on_each_pair's_order": {"agree": 23, "disagree": 3, "too_close_to_tell": 2}, "mean_difference": 0.0188, "mean_absolute_difference_as_percent_of_the_mean_size": 2.9, "mean_absolute_difference_in_changes_between_members_as_percent_of_their_mean_size": 28.3}, "optB88-vdW against r²SCAN+rVV10": {"on_each_member's_sign": {"agree": 8, "disagree": 0}, "on_each_pair's_order": {"agree": 21, "disagree": 0, "too_close_to_tell": 7}, "mean_difference": 0.02, "mean_absolute_difference_as_percent_of_the_mean_size": 3.2, "mean_absolute_difference_in_changes_between_members_as_percent_of_their_mean_size": 22.6}, "HSE06-D3(BJ) against r²SCAN+rVV10": {"on_each_member's_sign": {"agree": 8, "disagree": 0}, "on_each_pair's_order": {"agree": 24, "disagree": 3, "too_close_to_tell": 1}, "mean_difference": -0.0275, "mean_absolute_difference_as_percent_of_the_mean_size": 10.2, "mean_absolute_difference_in_changes_between_members_as_percent_of_their_mean_size": 86.8}, "ωB97M-V against r²SCAN+rVV10": {"on_each_member's_sign": {"agree": 4, "disagree": 0}, "on_each_pair's_order": {"agree": 4, "disagree": 2}, "mean_difference": 0.185, "mean_absolute_difference_as_percent_of_the_mean_size": 14.3, "mean_absolute_difference_in_changes_between_members_as_percent_of_their_mean_size": 163.1}}}, {"quantity": "the fastest reaction's barrier from the bound molecule, in eV", "methods_and_checks": ["Each member is the first loss from one small, full layer, of a molecule from its better-held half (or of the nearest pairs, for a disulfide). A molecule's going back as it came is left out of the losses by heat. Which sorts were searched depends on what lies near those molecules, such as a proton of the face's, so a difference between members may be their packings' doing. A lower path, or another reaction altogether, may exist. Plane-wave PAW DFT on slabs in the DFT code. Learned potentials proposed the structures, r²SCAN+rVV10 converged them, and any other method is a single point on those. Energies have no zero-point terms. The fastest of the searched reactions is taken for each member, by transition-state theory at 250 °C and 10 Pa, so its sort can change along the series. No rate can exceed the gas's collisions with a site. A star marks what is bound to the surface, and an amorphous face is one small patch, whose sites may not be typical. A product can fall back until its by-product leaves, or until a further step uses it up, which is assumed to take a second. An H atom that splits off an arriving molecule on a metal is assumed not to return. This method's transition states missed our check against measurements: r²SCAN+rVV10 put 18 of 19, mostly of small molecules on silicon and metals, lower against the gas than experiments do, and was off by 0.38 eV on average (76% of their mean size, or 3.7 decades in a rate at 250 °C), and rev-vdW-DF2 by 0.30 eV (59%). A second check judged r²SCAN+rVV10's mean errors by pass marks that we fixed beforehand. Its measurements are mostly of small molecules, and its desorptions mostly of weakly bound ones, near 200 K. The 55 free-energy barriers to desorption from metals were 22% off, mostly too high, which passes, but is no better than guessing one value for all (rev-vdW-DF2 was 30% off, mostly too low, and misses). Without Au and Ag r²SCAN+rVV10's error is 32%, which would miss. The 31 on bare oxides and graphite were 18% off, which passes (rev-vdW-DF2 was 29% off, and misses). The 20 prefactors of desorption were 1.5 decades off, mostly too high, which only just passes, but is no better than guessing one value for all. The 16 free-energy barriers to a first reaction on metals were 26% off, mostly too low, which misses (rev-vdW-DF2 was 26% off, mostly too low, and misses). The 14 free-energy barriers to a layer's decomposition on metals were 51% off, mostly too high, which misses, and is no better than guessing one value for all (rev-vdW-DF2 was 50% off, and misses). The worst was four times too high, in a perfect layer that left its fragments no free site, and 3 more layers gave no value. The 10 chances that a precursor reacts at a collision were 4.2 decades off, too high in 8, which misses, and is no better than guessing one value for all (rev-vdW-DF2 was 4.0 decades off, too high in 8, and misses). About half of those references are our estimates from the dose that saturates a face, whereas the calculation is for its best site. The 12 chances that H₂ or CH₄ reacts at a collision with a metal were 1.6 decades off, too high in 12, which passes (rev-vdW-DF2 was 1.0 decades off, too high in 10, and passes). The 43 full layers' densities were 27% off, which misses. On metals the outcome was right for 42 of 43 molecules that react on heating, and 18 of 27 that leave whole, which misses. Another 5 of its slowest cases hadn't ended. No rate was checked for a precursor of Mo, Ru or Hf, on a native oxide, or for any precursor on a layer. These are calculated steps on ideal slabs, and no forecast of whether or where a film grows, even where the methods agree. A rule that we built on such steps called 22 of 50 published cases of selective deposition rightly (44%), where always saying “no selectivity” gets 25."], "members": [{"member": "AcOH [acetic acid]", "note": "C₂H₃O₂* + H₂ → AcOH + H*. Its top is no saddle, but a structure on the way that stands in for one, so it's rough. An estimate of a top's vibrations is raised by 0.15 eV at 500 K, which is the median excess of the calculated ones in like losses. D3's coefficients for Mo switch near these structures, by a step of about 0.17 eV for each such atom, so HSE06-D3(BJ)'s values are less sure. The layer is crowded, in that its weakest molecule gains 0.6 eV less than a lone one in r²SCAN+rVV10. Any one molecule's loss can relieve that, so a fast loss may only thin the layer.", "r²SCAN+rVV10": 1.27, "rev-vdW-DF2": 1.41, "optB88-vdW": 1.37, "HSE06-D3(BJ)": 0.97, "ωB97M-V": 1.33}, {"member": "BuPO₃H₂ [butylphosphonic acid]", "note": "C₄H₁₀O₃P* + H₂ → BuPO₃H₂ + H*. Its top is no saddle, but a structure on the way that stands in for one, so it's rough. An estimate of a top's vibrations is raised by 0.15 eV at 500 K, which is the median excess of the calculated ones in like losses. In r²SCAN+rVV10 its products lie 0.79 eV above that top, which can matter more to its rate. D3's coefficients for Mo switch near these structures, by a step of about 0.18 eV for each such atom, so HSE06-D3(BJ)'s values are less sure. The layer is crowded, in that its weakest molecule gains 0.4 eV less than a lone one in r²SCAN+rVV10. Any one molecule's loss can relieve that, so a fast loss may only thin the layer.", "r²SCAN+rVV10": 1.33, "rev-vdW-DF2": 1.3, "optB88-vdW": 1.42, "HSE06-D3(BJ)": 1.24, "ωB97M-V": 1.74}, {"member": "BuSH [butanethiol]", "note": "C₄H₉S* + H₂ → BuSH + H*. Its top is the highest structure on the lowest way through all that DFT's search calculated, and may be no true saddle. Its top has no imaginary vibration among the atoms that were moved, so it's very flat, or needs more of the face to move. Where a top has no imaginary vibration, its softest one is taken as the reaction's. D3's coefficients for Mo switch near these structures, by a step of about 0.18 eV for each such atom, so HSE06-D3(BJ)'s values are less sure. The layer is crowded, in that its weakest molecule gains up to 0.3 eV less than a lone one in r²SCAN+rVV10. Any one molecule's loss can relieve that, so a fast loss may only thin the layer.", "r²SCAN+rVV10": 1.35, "rev-vdW-DF2": 1.43, "optB88-vdW": 1.44, "HSE06-D3(BJ)": 1.45}, {"member": "EtOH [ethanol]", "note": "C₂H₅O* + H₂ → EtOH + H*. In r²SCAN+rVV10 its products lie 0.37 eV above that top, which can matter more to its rate. D3's coefficients for Mo switch near these structures, by a step of about 0.17 eV for each such atom, so HSE06-D3(BJ)'s values are less sure. The layer is crowded, in that its weakest molecule gains 0.3 eV less than a lone one in r²SCAN+rVV10. Any one molecule's loss can relieve that, so a fast loss may only thin the layer.", "r²SCAN+rVV10": 1.55, "rev-vdW-DF2": 1.54, "optB88-vdW": 1.62, "HSE06-D3(BJ)": 1.67, "ωB97M-V": 1.77}, {"member": "SiMe₂(NMe₂)₂ [bis(dimethylamino)dimethylsilane]", "note": "C₄H₁₂NSi* + H₂ → C₄H₁₃NSi + H*. Its top is no saddle, but a structure on the way that stands in for one, so it's rough. An estimate of a top's vibrations is raised by 0.15 eV at 500 K, which is the median excess of the calculated ones in like losses. In r²SCAN+rVV10 its products lie 0.28 eV above that top, which can matter more to its rate. D3's coefficients for Mo switch near these structures, by a step of about 0.17 eV for each such atom, so HSE06-D3(BJ)'s values are less sure. The layer is crowded, in that its weakest molecule gains 0.3 eV less than a lone one in r²SCAN+rVV10. Any one molecule's loss can relieve that, so a fast loss may only thin the layer.", "r²SCAN+rVV10": 1.69, "rev-vdW-DF2": 1.68, "optB88-vdW": 1.75, "HSE06-D3(BJ)": 1.82}, {"member": "SiMe₃(NMe₂) [(dimethylamino)trimethylsilane]", "note": "C₃H₉OSi* + H₂ → C₃H₁₀OSi + H*. A stretch of its way has no located saddle, and a higher one may lie there. D3's coefficients for Mo switch near these structures, by a step of about 0.17 eV for each such atom, so HSE06-D3(BJ)'s values are less sure. The layer is crowded, in that its weakest molecule gains 0.5 eV less than a lone one in r²SCAN+rVV10. Any one molecule's loss can relieve that, so a fast loss may only thin the layer.", "r²SCAN+rVV10": 1.32, "rev-vdW-DF2": 1.24, "optB88-vdW": 1.31, "HSE06-D3(BJ)": 1.04}, {"member": "aniline", "note": "C₆H₆N* + H₂ → aniline + H*. Another proposed path, which might be lower, came to nothing in DFT. D3's coefficients for Mo switch near these structures, by a step of about 0.18 eV for each such atom, so HSE06-D3(BJ)'s values are less sure.", "r²SCAN+rVV10": 1.85, "rev-vdW-DF2": 1.85, "optB88-vdW": 1.89, "HSE06-D3(BJ)": 2.02}, {"member": "hexyne [3-hexyne]", "note": "C₆H₁₁* + H₂ → C₆H₁₂ + H*. D3's coefficients for Mo switch near these structures, by a step of about 0.17 eV for each such atom, so HSE06-D3(BJ)'s values are less sure. The layer is crowded, in that its weakest molecule gains 0.3 eV less than a lone one in r²SCAN+rVV10. Any one molecule's loss can relieve that, so a fast loss may only thin the layer. The C₆H₁₂O that leaves is the enol. The ketone wasn't searched, and may leave sooner.", "r²SCAN+rVV10": 1.77, "rev-vdW-DF2": 1.75, "optB88-vdW": 1.72, "HSE06-D3(BJ)": 1.75}], "agreement": {"margin": 0.03, "all methods": {"on_each_member's_sign": {"agree": 8, "disagree": 0}, "on_each_pair's_order": {"agree": 20, "disagree": 3, "too_close_to_tell": 5}}, "rev-vdW-DF2 against r²SCAN+rVV10": {"on_each_member's_sign": {"agree": 8, "disagree": 0}, "on_each_pair's_order": {"agree": 22, "disagree": 2, "too_close_to_tell": 4}, "mean_difference": 0.00875, "mean_absolute_difference_as_percent_of_the_mean_size": 3.1, "mean_absolute_difference_in_changes_between_members_as_percent_of_their_mean_size": 28.3}, "optB88-vdW against r²SCAN+rVV10": {"on_each_member's_sign": {"agree": 8, "disagree": 0}, "on_each_pair's_order": {"agree": 23, "disagree": 1, "too_close_to_tell": 4}, "mean_difference": 0.0487, "mean_absolute_difference_as_percent_of_the_mean_size": 4.2, "mean_absolute_difference_in_changes_between_members_as_percent_of_their_mean_size": 22.5}, "HSE06-D3(BJ) against r²SCAN+rVV10": {"on_each_member's_sign": {"agree": 8, "disagree": 0}, "on_each_pair's_order": {"agree": 24, "disagree": 1, "too_close_to_tell": 3}, "mean_difference": -0.0213, "mean_absolute_difference_as_percent_of_the_mean_size": 10.0, "mean_absolute_difference_in_changes_between_members_as_percent_of_their_mean_size": 80.2}, "ωB97M-V against r²SCAN+rVV10": {"on_each_member's_sign": {"agree": 3, "disagree": 0}, "on_each_pair's_order": {"agree": 2, "disagree": 0, "too_close_to_tell": 1}, "mean_difference": 0.23, "mean_absolute_difference_as_percent_of_the_mean_size": 16.6, "mean_absolute_difference_in_changes_between_members_as_percent_of_their_mean_size": 125.0}}}, {"quantity": "the fastest reaction's effective free-energy barrier G at 250 °C and 10 Pa, in eV, such that its rate for a site is (kT/h) exp(−G/kT)", "methods_and_checks": ["Each member is the first loss from one small, full layer, of a molecule from its better-held half (or of the nearest pairs, for a disulfide). A molecule's going back as it came is left out of the losses by heat. Which sorts were searched depends on what lies near those molecules, such as a proton of the face's, so a difference between members may be their packings' doing. A lower path, or another reaction altogether, may exist. Plane-wave PAW DFT on slabs in the DFT code. Learned potentials proposed the structures, r²SCAN+rVV10 converged them, and any other method is a single point on those. Energies have no zero-point terms. The fastest of the searched reactions is taken for each member, by transition-state theory at 250 °C and 10 Pa, so its sort can change along the series. No rate can exceed the gas's collisions with a site. A star marks what is bound to the surface, and an amorphous face is one small patch, whose sites may not be typical. A product can fall back until its by-product leaves, or until a further step uses it up, which is assumed to take a second. An H atom that splits off an arriving molecule on a metal is assumed not to return. This method's transition states missed our check against measurements: r²SCAN+rVV10 put 18 of 19, mostly of small molecules on silicon and metals, lower against the gas than experiments do, and was off by 0.38 eV on average (76% of their mean size, or 3.7 decades in a rate at 250 °C), and rev-vdW-DF2 by 0.30 eV (59%). A second check judged r²SCAN+rVV10's mean errors by pass marks that we fixed beforehand. Its measurements are mostly of small molecules, and its desorptions mostly of weakly bound ones, near 200 K. The 55 free-energy barriers to desorption from metals were 22% off, mostly too high, which passes, but is no better than guessing one value for all (rev-vdW-DF2 was 30% off, mostly too low, and misses). Without Au and Ag r²SCAN+rVV10's error is 32%, which would miss. The 31 on bare oxides and graphite were 18% off, which passes (rev-vdW-DF2 was 29% off, and misses). The 20 prefactors of desorption were 1.5 decades off, mostly too high, which only just passes, but is no better than guessing one value for all. The 16 free-energy barriers to a first reaction on metals were 26% off, mostly too low, which misses (rev-vdW-DF2 was 26% off, mostly too low, and misses). The 14 free-energy barriers to a layer's decomposition on metals were 51% off, mostly too high, which misses, and is no better than guessing one value for all (rev-vdW-DF2 was 50% off, and misses). The worst was four times too high, in a perfect layer that left its fragments no free site, and 3 more layers gave no value. The 10 chances that a precursor reacts at a collision were 4.2 decades off, too high in 8, which misses, and is no better than guessing one value for all (rev-vdW-DF2 was 4.0 decades off, too high in 8, and misses). About half of those references are our estimates from the dose that saturates a face, whereas the calculation is for its best site. The 12 chances that H₂ or CH₄ reacts at a collision with a metal were 1.6 decades off, too high in 12, which passes (rev-vdW-DF2 was 1.0 decades off, too high in 10, and passes). The 43 full layers' densities were 27% off, which misses. On metals the outcome was right for 42 of 43 molecules that react on heating, and 18 of 27 that leave whole, which misses. Another 5 of its slowest cases hadn't ended. No rate was checked for a precursor of Mo, Ru or Hf, on a native oxide, or for any precursor on a layer. These are calculated steps on ideal slabs, and no forecast of whether or where a film grows, even where the methods agree. A rule that we built on such steps called 22 of 50 published cases of selective deposition rightly (44%), where always saying “no selectivity” gets 25."], "members": [{"member": "AcOH [acetic acid]", "note": "C₂H₃O₂* + H₂ → AcOH + H*. Its top is no saddle, but a structure on the way that stands in for one, so it's rough. An estimate of a top's vibrations is raised by 0.15 eV at 500 K, which is the median excess of the calculated ones in like losses. In r²SCAN+rVV10 that rate is 10^-10.5 s⁻¹. D3's coefficients for Mo switch near these structures, by a step of about 0.17 eV for each such atom, so HSE06-D3(BJ)'s values are less sure. The layer is crowded, in that its weakest molecule gains 0.6 eV less than a lone one in r²SCAN+rVV10. Any one molecule's loss can relieve that, so a fast loss may only thin the layer.", "r²SCAN+rVV10": 2.45, "rev-vdW-DF2": 2.58, "optB88-vdW": 2.52, "HSE06-D3(BJ)": 2.14, "ωB97M-V": 2.51}, {"member": "BuPO₃H₂ [butylphosphonic acid]", "note": "C₄H₁₀O₃P* + H₂ → BuPO₃H₂ + H*. Its top is no saddle, but a structure on the way that stands in for one, so it's rough. An estimate of a top's vibrations is raised by 0.15 eV at 500 K, which is the median excess of the calculated ones in like losses. In r²SCAN+rVV10 its products lie 0.79 eV above that top, which can matter more to its rate. In r²SCAN+rVV10 that rate is 10^-11.1 s⁻¹. D3's coefficients for Mo switch near these structures, by a step of about 0.18 eV for each such atom, so HSE06-D3(BJ)'s values are less sure. The layer is crowded, in that its weakest molecule gains 0.4 eV less than a lone one in r²SCAN+rVV10. Any one molecule's loss can relieve that, so a fast loss may only thin the layer.", "r²SCAN+rVV10": 2.51, "rev-vdW-DF2": 2.47, "optB88-vdW": 2.58, "HSE06-D3(BJ)": 2.41, "ωB97M-V": 2.9}, {"member": "BuSH [butanethiol]", "note": "C₄H₉S* + H₂ → BuSH + H*. Its top is the highest structure on the lowest way through all that DFT's search calculated, and may be no true saddle. Its top has no imaginary vibration among the atoms that were moved, so it's very flat, or needs more of the face to move. Where a top has no imaginary vibration, its softest one is taken as the reaction's. In r²SCAN+rVV10 that rate is 10^-10.3 s⁻¹. D3's coefficients for Mo switch near these structures, by a step of about 0.18 eV for each such atom, so HSE06-D3(BJ)'s values are less sure. The layer is crowded, in that its weakest molecule gains up to 0.3 eV less than a lone one in r²SCAN+rVV10. Any one molecule's loss can relieve that, so a fast loss may only thin the layer.", "r²SCAN+rVV10": 2.42, "rev-vdW-DF2": 2.5, "optB88-vdW": 2.47, "HSE06-D3(BJ)": 2.5}, {"member": "EtOH [ethanol]", "note": "C₂H₅O* + H₂ → EtOH + H*. In r²SCAN+rVV10 its products lie 0.37 eV above that top, which can matter more to its rate. In r²SCAN+rVV10 that rate is 10^-11.9 s⁻¹. D3's coefficients for Mo switch near these structures, by a step of about 0.17 eV for each such atom, so HSE06-D3(BJ)'s values are less sure. The layer is crowded, in that its weakest molecule gains 0.3 eV less than a lone one in r²SCAN+rVV10. Any one molecule's loss can relieve that, so a fast loss may only thin the layer.", "r²SCAN+rVV10": 2.59, "rev-vdW-DF2": 2.61, "optB88-vdW": 2.64, "HSE06-D3(BJ)": 2.71, "ωB97M-V": 2.77}, {"member": "SiMe₂(NMe₂)₂ [bis(dimethylamino)dimethylsilane]", "note": "C₄H₁₂NSi* + H₂ → C₄H₁₃NSi + H*. Its top is no saddle, but a structure on the way that stands in for one, so it's rough. An estimate of a top's vibrations is raised by 0.15 eV at 500 K, which is the median excess of the calculated ones in like losses. In r²SCAN+rVV10 its products lie 0.28 eV above that top, which can matter more to its rate. In r²SCAN+rVV10 that rate is 10^-13.9 s⁻¹. D3's coefficients for Mo switch near these structures, by a step of about 0.17 eV for each such atom, so HSE06-D3(BJ)'s values are less sure. The layer is crowded, in that its weakest molecule gains 0.3 eV less than a lone one in r²SCAN+rVV10. Any one molecule's loss can relieve that, so a fast loss may only thin the layer.", "r²SCAN+rVV10": 2.8, "rev-vdW-DF2": 2.8, "optB88-vdW": 2.81, "HSE06-D3(BJ)": 2.91}, {"member": "SiMe₃(NMe₂) [(dimethylamino)trimethylsilane]", "note": "C₃H₉OSi* + H₂ → C₃H₁₀OSi + H*. A stretch of its way has no located saddle, and a higher one may lie there. In r²SCAN+rVV10 that rate is 10^-10.5 s⁻¹. D3's coefficients for Mo switch near these structures, by a step of about 0.17 eV for each such atom, so HSE06-D3(BJ)'s values are less sure. The layer is crowded, in that its weakest molecule gains 0.5 eV less than a lone one in r²SCAN+rVV10. Any one molecule's loss can relieve that, so a fast loss may only thin the layer.", "r²SCAN+rVV10": 2.44, "rev-vdW-DF2": 2.39, "optB88-vdW": 2.41, "HSE06-D3(BJ)": 2.17}, {"member": "aniline", "note": "C₆H₆N* + H₂ → aniline + H*. Another proposed path, which might be lower, came to nothing in DFT. In r²SCAN+rVV10 that rate is 10^-14.9 s⁻¹. D3's coefficients for Mo switch near these structures, by a step of about 0.18 eV for each such atom, so HSE06-D3(BJ)'s values are less sure.", "r²SCAN+rVV10": 2.9, "rev-vdW-DF2": 2.9, "optB88-vdW": 2.92, "HSE06-D3(BJ)": 3.06}, {"member": "hexyne [3-hexyne]", "note": "C₆H₁₁* + H₂ → C₆H₁₂ + H*. In r²SCAN+rVV10 that rate is 10^-12.8 s⁻¹. D3's coefficients for Mo switch near these structures, by a step of about 0.17 eV for each such atom, so HSE06-D3(BJ)'s values are less sure. The layer is crowded, in that its weakest molecule gains 0.3 eV less than a lone one in r²SCAN+rVV10. Any one molecule's loss can relieve that, so a fast loss may only thin the layer. The C₆H₁₂O that leaves is the enol. The ketone wasn't searched, and may leave sooner.", "r²SCAN+rVV10": 2.68, "rev-vdW-DF2": 2.7, "optB88-vdW": 2.61, "HSE06-D3(BJ)": 2.68}], "agreement": {"margin": 0.05, "all methods": {"on_each_member's_sign": {"agree": 8, "disagree": 0}, "on_each_pair's_order": {"agree": 19, "disagree": 4, "too_close_to_tell": 5}}, "rev-vdW-DF2 against r²SCAN+rVV10": {"on_each_member's_sign": {"agree": 8, "disagree": 0}, "on_each_pair's_order": {"agree": 22, "disagree": 1, "too_close_to_tell": 5}, "mean_difference": 0.02, "mean_absolute_difference_as_percent_of_the_mean_size": 1.6, "mean_absolute_difference_in_changes_between_members_as_percent_of_their_mean_size": 32.7}, "optB88-vdW against r²SCAN+rVV10": {"on_each_member's_sign": {"agree": 8, "disagree": 0}, "on_each_pair's_order": {"agree": 23, "disagree": 0, "too_close_to_tell": 5}, "mean_difference": 0.0213, "mean_absolute_difference_as_percent_of_the_mean_size": 1.8, "mean_absolute_difference_in_changes_between_members_as_percent_of_their_mean_size": 27.5}, "HSE06-D3(BJ) against r²SCAN+rVV10": {"on_each_member's_sign": {"agree": 8, "disagree": 0}, "on_each_pair's_order": {"agree": 23, "disagree": 1, "too_close_to_tell": 4}, "mean_difference": -0.0262, "mean_absolute_difference_as_percent_of_the_mean_size": 5.5, "mean_absolute_difference_in_changes_between_members_as_percent_of_their_mean_size": 100.3}, "ωB97M-V against r²SCAN+rVV10": {"on_each_member's_sign": {"agree": 3, "disagree": 0}, "on_each_pair's_order": {"agree": 2, "disagree": 1}, "mean_difference": 0.21, "mean_absolute_difference_as_percent_of_the_mean_size": 8.3, "mean_absolute_difference_in_changes_between_members_as_percent_of_their_mean_size": 235.7}}}]}